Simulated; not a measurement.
{"formula": "Hf2In3", "space_group": "P4/m", "property": "electric field gradients and quadrupole couplings", "method": {"name": "r²SCAN", "program": "dft", "known_error": "In our tests on 74 crystals, 83 quadrupole couplings of various elements lay typically 10% from the measured ones, and within 25% four times in five, though small ones can be far off."}, "notes": ["The gradients are for atoms at rest. Vzz is the tensor's principal value of largest size. A coupling is the size of eQVzz/h, for the isotope's tabulated quadrupole moment Q (Stone, IAEA, INDC(NDS)-0833, 2021). A site's number counts its element's sites in the structure's order.", "Spin–orbit coupling is left out, which can move the gradients at and beside Hf and In. In our tests it moved some heavy elements' by next to nothing, and Bi's in Bi₂Se₃ by over half."], "caution": "Some of these results are doubtful; see the notes after them.", "structure": {"cell": {"a": 6.947, "c": 4.483}, "sites": [["Hf", "4j", 0.198, 0.3794, 0], ["In", "1a", 0, 0, 0], ["In", "1d", 0.5, 0.5, 0.5], ["In", "4k", 0.1046, 0.6856, 0.5]], "relaxed_in": "r²SCAN", "starting_structure": "a calculated one, made by putting other elements into a structure from the Materials Project or the Crystallography Open Database and relaxing it with the learned potential PET-OMat"}, "values": {"sites": {"Hf": {"Vzz_1e21_V_per_m2": -13.4, "asymmetry": 0.87, "isotope": "177Hf", "quadrupole_coupling_size_MHz": 1089, "highest_NQR_line_MHz": 214}, "In1": {"Vzz_1e21_V_per_m2": 18.4, "asymmetry": 0.0, "Vzz_axis": "along c", "isotope": "115In", "quadrupole_coupling_size_MHz": 344, "highest_NQR_line_MHz": 57.3}, "In2": {"Vzz_1e21_V_per_m2": -12.4, "asymmetry": 0.0, "Vzz_axis": "along c", "isotope": "115In", "quadrupole_coupling_size_MHz": 231, "highest_NQR_line_MHz": 38.5}, "In3": {"Vzz_1e21_V_per_m2": 12.2, "asymmetry": 0.98, "isotope": "115In", "quadrupole_coupling_size_MHz": 228, "highest_NQR_line_MHz": 34.8}}}, "ground_state": {"method": "r²SCAN", "program": "dft", "energy_above_hull_meV_per_atom": 3, "magnetic_order": "none"}, "notes_on_the_results": {"notes": ["By Löwdin's projections, In1's p orbital along the axis of Vzz holds 0.53 electrons, and the two across it 0.76 each on average; In2's p orbital along the axis of Vzz holds 0.93 electrons, and the two across it 0.70 each on average; In3's p orbital along the axis of Vzz holds 0.64 electrons, and the two across it 0.81 each on average. These counts move charge from anions to cations, so they compare only between sites with like neighbours, and to about 0.03 electron. In our tests such counts followed large changes of a gradient, but not always those of about 10%.", "At Hf, a coarser mesh of k-points may change the gradient by up to a quarter, or by 0.04 × 10²¹ V/m² where it is small.", "Where the asymmetry is near 1, Vzz's sign and axis say little."]}, "run_times": {"this_property": ["r²SCAN single point with electric field gradients, 2 runs (10 atoms): 16 s (882 k-points) and 32 s (1,800 k-points) on 16 vCPUs (AMD EPYC).", "r²SCAN single point (10 atoms, 400 k-points): 42 s on 4 vCPUs (AMD EPYC).", "Together these used 16 vCPU-minutes."]}}